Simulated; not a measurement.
{"property": "capture of carriers at a defect's level", "host": "monoclinic HfO₂", "formula": "HfO2", "space_group": "P2_1/c", "defect": "Ba on a site of Hf next to Sr on a site of Hf", "symbol": "Ba_Hf–Sr_Hf", "level": "(-1/-2)", "method": "Every value is calculated by DFT, and not measured, in our plane-wave PAW DFT code. Each is under its method's name: the screened hybrid HSE06; DD-r²SCAN, which is r²SCAN with a share of 1/ε∞ = 0.22 of unscreened exact exchange; the middle-range hybrid HISS; or plain r²SCAN, whose gap is too narrow. The cell has 144 sites, on r²SCAN's lattice, with one mean-value k-point and smooth cutoffs centred on 510 eV (HSE06 and HISS) and 540 eV (DD-r²SCAN and r²SCAN). Each charge's start came from a search of many sites, shapes and spins in r²SCAN and HSE06, on an earlier build. HSE06 relaxed those starts. To find two states that a downhill path joins, one charge's structure is then given the other charge and relaxed. Each method relaxed both states at those spins, and followed each along the line through the minima, with closed shells kept unpolarised. Lower electronic states were searched for at both minima's structures, and not at the other points. The points take a looser SCF tolerance than the default, which moved a test's energy by under 0.2 meV. Where the carrier leaves its orbital on the defect, the difference of the two curves is extended as a straight line. Levels have Kumagai and Oba's correction (Phys. Rev. B 89, 195205), and count from that method's own band edges. The ions beyond the cell are added, as a second vibration that a point charge displaces, to the relaxation energies, Huang–Rhys factors, light, barriers and cross-sections. Cross-sections follow Alkauskas, Yan and Van de Walle (Phys. Rev. B 90, 075202), on each method's anharmonic curves. All take HSE06's electron–phonon coupling with the bands within 26 meV of the edge, uncorrected for the cell's charge, and a point charge's Sommerfeld factor at HSE06's harmonic mean mass. That analysis is by our own code. There is no spin–orbit coupling, dispersion term, vibrational entropy or narrowing of the gap by vibrations.", "lab_check": {"result": "This kind missed most of the marks that were set before it was compared with measurements. Only its levels passed. The figures are HSE06's, mostly for Si, Ge and GaN, and no gate oxide or silicon nitride was checked.", "levels": "Passed in HSE06 and DD-r²SCAN, and missed in the other two. 55 of 57 were found, and missed by 0.13 eV on average (10% of the gap), and by up to 0.67. DD-r²SCAN's missed by 0.13, HISS's by 0.18 and r²SCAN's by 0.28. Differences within a host missed by 0.14 eV, which is 90% of their mean size, though those over 0.2 eV had the right sign in 93% of pairs. The only three in oxides (Ga₂O₃ and ZnO) were all about 0.4 eV too shallow (34 to 71% of their depth). HSE06's gaps of GaN and AlN are 8% too narrow, and the other hybrids' 5 to 16% too wide. Oxides' gaps may be further off.", "relaxation_energies": "Missed. 20 were too large by 0.17 eV on average (53% of the measured mean), as an offset and not a factor, and the other hybrids' were larger still. In GaN about 0.07 eV of that comes from how the measured ones are defined. Changes within a host were good to 28%, and those over 0.1 eV had the right sign in 96% of pairs. Ten phonon energies were 37% too low, largely as they leave out the ions beyond the cell.", "light": "Missed. All 16 energies were too low, by 0.45 eV on average (17%; DD-r²SCAN's missed by 12% and HISS's by 11%) and by up to 1.3 in ZnO, though changes over 0.2 eV within a host all had the right sign. Ten widths in GaN were within 11% on average, but their order was unreliable.", "cross_sections": "Missed badly. 30 of 44 got a value. The 16 that release under three times their relaxation energy were off by a median factor of 10, and by up to 10⁵. The other 14 were off by a median factor of about 6,000, and by up to 10¹⁰ or more, nearly all too low, as were all 7 at attractive centres.", "barriers": "Missed. The cross-sections' own had a value for only 11, which missed by 0.02 eV on average, or as much as their size. Of the 16 classical barriers on the curves, 8 were under 0.1 eV, and the rest were 0.12 to 2.3 eV. So a high barrier or a small cross-section here doesn't show that the real capture is slow."}, "known_error": "A random sample, of 69 levels of 25 defects, was repeated in HSE06 in a cell about twice as large, at one k-point. In gaps over 2 eV the levels moved by 0.3% of the gap on average, the relaxation energies by 1.5% of their mean and the barriers by 5% of theirs. In narrower gaps those were 1.3%, 7% and 27%, the last mostly in a few cases. Cross-sections typically moved under twofold, but at worst by over 10⁵ (in Ge). By the later, fuller set of those repeats, about one in nine distances between the minima, and one in seven Huang–Rhys factors, moved by 10% or more. Searching 26 crossings in all coordinates changed their barriers by about 20% of their mean, and lowered 5 by over 0.1 eV. In a small cell, VASP's HSE06 repeated 172 sums of the two relaxation energies to 0.3% of their mean in the wider gaps, and to 0.5% in the narrower. In one more it ended in another electronic state, and was 55% higher. A barrier that rests on an extended curve is rough. Searching 61 defects again, with three times the random moves, found a lower state at 7 of their 183 stable charges (4%).", "definitions": "Q is the mass-weighted distance along the straight line from the higher charge's minimum (x = 0) to the lower's (x = 1). A charge's relaxation energy is its energy at the other's structure above its own minimum. Its phonon energy is from the cell's curvature along Q about that minimum, and its Huang–Rhys factor counts the phonons in its relaxation. A barrier on the curves is the least classical energy at which the two states meet, with the carrier at its band's edge. Tunnelling or a crossing off the line can make a real activation energy far lower, and a repulsive centre's field adds to it. Marcus's is (released − λ)²/4λ, for the mean relaxation energy λ, where the two are within twofold. A capture is inverted if it releases more than the final charge's relaxation energy. Light's energies are vertical ones, between the level and that band's edge. They're given where they lie in the gap and both charges keep the carrier on the defect, and don't show that it glows. A width is at half height, for a Gaussian. It takes one vibration along the line for all those in the cell, and so is narrower than they would give wherever soft and stiff ones both take part. A cross-section is for direct capture by many phonons alone, into one final structure, and is the coefficient over √(3kT/m), with the density-of-states mass. It leaves out capture through excited or hydrogen-like states, other vibrations, Auger capture and light, so a real one can be far larger. The carrier is taken to be in its band, though many oxides trap holes by themselves. A host's atom between the sites, with an empty site beside it, has sometimes just swung aside by about 1 Å, with its bonds whole. A small v is a vacancy.", "notes_with_values_in_HSE06_unless_they_name_another_method": ["In this host HSE06 traps a hole with no defect, about 0.11 eV from its band's edge. So a defect binds one only by as much as its level is deeper than that.", "Some of these results are doubtful; see the notes after them."], "band_gap_eV": {"HSE06": 5.72, "DD-r²SCAN": 6.58, "HISS": 6.58, "r²SCAN": 4.59}, "level_above_valence_band_eV": {"HSE06": 1.31, "DD-r²SCAN": 1.75, "HISS": 1.75, "r²SCAN": 0.68}, "distance_between_the_minima_u½Å": {"HSE06": 4.05, "DD-r²SCAN": 4.33, "HISS": 4.08, "r²SCAN": 3.82}, "longest_move_of_an_atom_Å": {"HSE06": 0.39, "DD-r²SCAN": 0.43, "HISS": 0.41, "r²SCAN": 0.41}, "part_of_each_relaxation_energy_from_ions_beyond_the_cell_eV": 0.28, "states": [{"charge": -1, "net_spin_μB": 1, "structure_in_HSE06": "One O lies between the sites, with 1 O at 1.45 Å, 1 Hf at 2.09 Å, 1 Ba at 2.67 Å and 1 Sr at 2.84 Å. One Ba lies 0.38 Å from a 7-fold site of Hf, with 8 O at 2.42 to 3.35 Å. One Sr lies on a 7-fold site of Hf, with 7 O at 2.27 to 2.84 Å. A 3-fold site of O is empty, 1.30 Å from the O, 1.78 Å from the Ba and 2.21 Å from the Sr.", "relaxation_is_a_rough_one_from_an_extended_curve_in": "r²SCAN", "relaxation_energy_eV": {"HSE06": 1.06, "DD-r²SCAN": 1.21, "HISS": 1.33, "r²SCAN": 0.76}, "phonon_energy_meV": {"HSE06": 25, "DD-r²SCAN": 25, "HISS": 27, "r²SCAN": 21}, "Huang_Rhys_factor": {"HSE06": 35.0, "DD-r²SCAN": 41.0, "HISS": 43.0, "r²SCAN": 26.0}}, {"charge": -2, "net_spin_μB": 0, "structure_in_HSE06": "One O lies between the sites, with 1 O at 1.45 Å, 1 Hf at 2.09 Å, 1 Ba at 2.64 Å and 1 Sr at 2.87 Å. One Ba lies 0.40 Å from a 7-fold site of Hf, with 8 O at 2.33 to 3.32 Å. One Sr lies on a 7-fold site of Hf, with 7 O at 2.27 to 2.87 Å. A 3-fold site of O is empty, 1.34 Å from the O, 1.69 Å from the Ba and 2.22 Å from the Sr.", "relaxation_energy_eV": {"HSE06": 1.56, "DD-r²SCAN": 1.66, "HISS": 1.73, "r²SCAN": 1.25}, "phonon_energy_meV": {"HSE06": 24, "DD-r²SCAN": 24, "HISS": 26, "r²SCAN": 23}, "Huang_Rhys_factor": {"HSE06": 55.0, "DD-r²SCAN": 61.0, "HISS": 60.0, "r²SCAN": 46.0}}], "electron_capture": {"reaction": "Ba_Hf–Sr_Hf(-1) + e⁻ → Ba_Hf–Sr_Hf(-2)", "centre": "repulsive", "energy_released_eV": {"HSE06": 4.41, "DD-r²SCAN": 4.83, "HISS": 4.83, "r²SCAN": 3.9}, "Marcus's_barrier_eV": {"HSE06": 1.84, "DD-r²SCAN": 2.01, "HISS": 1.77, "r²SCAN": 2.1}, "emitted_light_eV": {"HSE06": 2.85, "DD-r²SCAN": 3.17, "HISS": 3.1, "r²SCAN": 2.66}, "its_width_at_0_K_eV": {"HSE06": 0.58, "DD-r²SCAN": 0.58, "HISS": 0.61, "r²SCAN": 0.53}, "absorbed_light_that_frees_the_carrier_eV": {"HSE06": 5.47, "DD-r²SCAN": 6.04, "HISS": 6.16}, "direct_multiphonon_cross_section_at_300_K_cm²": {"HSE06": "under 1e-24", "DD-r²SCAN": "under 1e-24", "HISS": "under 1e-24", "r²SCAN": "under 1e-24"}, "in_HSE06": {"coupling_eV_per_u½Å": 0.024, "coupling_taken_at": "Ba_Hf–Sr_Hf(-2)", "Sommerfeld_factor_at_300_K": 0.009}}, "hole_capture": {"reaction": "Ba_Hf–Sr_Hf(-2) + h⁺ → Ba_Hf–Sr_Hf(-1)", "centre": "attractive", "energy_released_eV": {"HSE06": 1.31, "DD-r²SCAN": 1.75, "HISS": 1.75, "r²SCAN": 0.68}, "barrier_rests_on_an_extended_curve_in": "DD-r²SCAN, HISS and r²SCAN", "barrier_on_the_curves_eV": {"HSE06": 0.04, "DD-r²SCAN": 0.04, "HISS": 0.02, "r²SCAN": 0.0}, "Marcus's_barrier_eV": {"HSE06": 0.0, "DD-r²SCAN": 0.02, "HISS": 0.01, "r²SCAN": 0.03}, "emitted_light_eV": {"HSE06": 0.25, "DD-r²SCAN": 0.54, "HISS": 0.41}, "absorbed_light_that_frees_the_carrier_eV": {"HSE06": 2.87, "DD-r²SCAN": 3.41, "HISS": 3.48, "r²SCAN": 1.93}, "doubts_on_the_cross_section": "A value over 1.4e-14 cm² passes what s-wave scattering allows at 300 K, so it only shows that the capture is very fast.", "direct_multiphonon_cross_section_at_300_K_cm²": {"HSE06": 1.1e-13, "DD-r²SCAN": 8.9e-14, "HISS": 1.3e-13, "r²SCAN": 2.3e-13}, "its_range_among_the_hybrids_in_decades": 0.2, "in_HSE06": {"coupling_eV_per_u½Å": 0.011, "coupling_taken_at": "Ba_Hf–Sr_Hf(-1)", "Sommerfeld_factor_at_300_K": 30.0, "coefficient_at_300_K_cm³_per_s": 7e-07, "cross_section_cm²": {"150 K": 2e-13, "450 K": 7.7e-14}, "its_activation_energy_near_300_K_eV": -0.02}}, "agreement_between_methods": {"the_level_lies": {"in the gap's lower half": "HSE06, DD-r²SCAN, HISS and r²SCAN"}, "the_lower_barrier_on_the_curves_is": {"the hole's": "HSE06, DD-r²SCAN, HISS and r²SCAN"}, "the_electron's_capture_is": {"inverted": "HSE06, DD-r²SCAN, HISS and r²SCAN"}, "the_hole's_capture_is": {"inverted": "HSE06, DD-r²SCAN and HISS", "not inverted": "r²SCAN"}, "range_of_λ_among_the_hybrids_as_percent_of_its_mean": 16}, "atoms_in_HSE06": {"orbital_that_takes_the_carrier": "By Löwdin's projections at x = 0.5 and one k-point, which can make like atoms differ, it has 40% on O7 (mostly p) and 34% on O12 (mostly p), and 7% on the half of the atoms that is furthest from the defect.", "bonds_and_near_distances_that_change_most_Å_from_-1_to_-2": ["O7–Hf3 3.011 → 3.397", "O7–O12 2.08 → 2.42", "Hf2–O12 2.614 → 2.421", "O13–Hf2 2.093 → 2.220", "O7–Ba1 2.425 → 2.329", "Hf2–O7 2.018 → 1.931", "Hf4–O12 2.143 → 2.057"], "columns": "atom | place at x = 0, in Å from the defect's middle | move to x = 1, in Å | moments at x = 0 and 1, in μB | Bader charges likewise", "nearest_atoms": ["Ba1 | -0.48 -1.56 0.66 | -0.04 0.11 -0.03 | 0.04 0.00 | 1.58 1.55", "Sr1 | -0.32 0.72 -1.77 | -0.01 0.00 -0.01 | 0.00 0.00 | 1.59 1.58", "O1 | 0.43 0.93 0.95 | 0.02 0.04 0.01 | 0.00 0.00 | -0.71 -0.72", "O2 | 0.79 2.34 1.05 | 0.03 0.04 -0.01 | 0.00 0.00 | -0.79 -0.78", "Hf1 | 2.45 1.02 0.42 | 0.01 -0.02 -0.01 | 0.00 0.00 | 2.70 2.70", "O3 | 1.72 1.62 -1.36 | 0.00 -0.01 0.00 | 0.00 0.00 | -1.36 -1.36", "O4 | -1.15 2.19 -3.31 | 0.00 -0.01 0.00 | 0.00 0.00 | -1.40 -1.40", "O5 | 0.81 -1.19 -2.40 | 0.00 0.01 0.00 | 0.00 0.00 | -1.36 -1.37", "O6 | -1.64 2.26 -0.49 | 0.00 0.00 0.00 | 0.00 0.00 | -1.39 -1.39", "O7 | 1.56 -2.72 1.28 | -0.36 -0.14 0.06 | 0.45 0.00 | -1.08 -1.35", "O8 | -1.56 -3.24 -0.73 | 0.01 0.01 0.01 | 0.00 0.00 | -1.39 -1.39", "O9 | -2.20 -0.53 -0.81 | -0.07 0.03 -0.05 | 0.01 0.00 | -1.39 -1.39", "O10 | -1.56 -0.57 -3.51 | 0.00 0.00 -0.01 | 0.00 0.00 | -1.40 -1.40", "O11 | 0.01 -0.98 3.05 | 0.01 0.02 -0.01 | 0.00 0.00 | -1.34 -1.34", "Hf2 | 2.15 -4.38 0.29 | 0.01 0.11 0.12 | 0.00 0.00 | 2.75 2.74", "Hf3 | 4.34 -1.64 0.87 | 0.02 -0.05 0.03 | 0.00 0.00 | 2.77 2.76", "O12 | 3.40 -3.08 2.19 | 0.07 -0.09 -0.06 | 0.43 0.00 | -1.12 -1.40", "Hf4 | 3.91 -4.68 3.50 | 0.01 0.04 -0.03 | 0.01 0.00 | 2.76 2.76", "O13 | 3.23 -5.81 -0.79 | 0.00 0.01 0.01 | 0.00 0.00 | -1.41 -1.42"]}, "curves_in_HSE06": {"columns": "x | Q in u½Å | the cell's energy in eV above its own minimum, of Ba_Hf–Sr_Hf(-1) | of Ba_Hf–Sr_Hf(-2). Brackets mark a point that the curve leaves out, as one charge's electrons are changing their state there or before it, and a dash one that wasn't obtained.", "points": ["-1.39 | -5.61 | 2.589 | (7.415)", "-1.02 | -4.14 | 1.400 | 5.464", "-0.68 | -2.76 | 0.611 | 3.775", "-0.36 | -1.45 | 0.162 | 2.416", "0.00 | 0.00 | 0.000 | 1.272", "0.25 | 1.01 | 0.071 | 0.699", "0.50 | 2.03 | 0.263 | 0.303", "0.75 | 3.04 | 0.531 | 0.074", "1.00 | 4.05 | 0.776 | 0.000", "1.34 | 5.43 | 1.026 | 0.135", "1.72 | 6.97 | (1.513) | 0.603", "2.09 | 8.49 | – | 1.413", "2.47 | 10.01 | – | 2.618"]}, "host_crystal": {"primitive_cell_Å": ["5.1136 0.0000 -0.0068", "0.0000 5.1816 0.0000", "-0.8647 0.0000 5.2237"], "supercell_matrix": [[-1, 2, -1], [1, 2, 1], [2, -1, -1]], "nearest_image_Å": 12.4, "means_over_directions_in_r²SCAN": {"optical_permittivity": 4.55, "static_permittivity": 17.6, "mean_longitudinal_optical_phonon_meV": 83}, "masses_of_one_band_and_valley_in_HSE06": {"electron": {"density_of_states": 1.6, "harmonic_mean": 1.3}, "hole": {"density_of_states": 3.1, "harmonic_mean": 2.7}}}, "notes_on_the_results": {"notes_with_values_in_HSE06_unless_they_name_another_method": ["This Ba_Hf–Sr_Hf(-1) lies 0.07 eV above the lowest that was found at that charge, and so is metastable. The level between the two charges' lowest states is at 1.38 eV from the valence band's edge.", "Ba_Hf–Sr_Hf(-1) is never the lowest charge (a negative U), by at least 0.32 eV: 0 and -2 are equal at 1.70 eV from the valence band's edge.", "In HSE06 the carrier moves to other atoms on the way to the valence band, and the curves follow it. Its first orbital might give a lower barrier.", "In DD-r²SCAN and HISS the carrier changes its orbital on the defect between the minima. The curves keep to one orbital, so barriers beyond that change are less sure."]}, "run_times": ["HSE06 relaxation and search for lower electronic states in our DFT code, 4 runs (144 atoms): 31 to 44 s each on one H100.", "HSE06 in our DFT code: both charges' relaxations, the points of both curves, and the searches for lower electronic states (144 atoms): 222 s on one H100.", "HSE06 relaxation of the perfect supercell, and band edges in the primitive cell, in our DFT code (144 atoms): 19 s on one H200.", "HSE06 electron–phonon couplings with the band edges in our DFT code (144 atoms): 163 s on one H100.", "DD-r²SCAN in our DFT code: both charges' relaxations, the points of both curves, and the searches for lower electronic states (144 atoms): 290 s on one H100.", "DD-r²SCAN relaxation of the perfect supercell, and band edges in the primitive cell, in our DFT code (144 atoms): 17 s on one H200.", "HISS in our DFT code: both charges' relaxations, the points of both curves, and the searches for lower electronic states (144 atoms): 318 s on one H100.", "HISS relaxation of the perfect supercell, and band edges in the primitive cell, in our DFT code (144 atoms): 49 s on one H200.", "r²SCAN in our DFT code: both charges' relaxations, the points of both curves, and the searches for lower electronic states (144 atoms): 1,314 s on 32 vCPUs (Intel Xeon 6975P-C).", "r²SCAN relaxation of the perfect supercell, and band edges in the primitive cell, in our DFT code (144 atoms): 20 s on 32 vCPUs (AMD EPYC)."]}